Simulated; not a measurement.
{"formula": "Cr2MnAl", "space_group": "P4mm", "property": "relaxed structure and formation energy", "method": {"name": "r²SCAN", "program": "dft", "known_error": "On magnetic metals in our tests, it missed measured formation enthalpies by 0.08 eV per atom and volumes by 2% on average. Its competing phases and elements may have used any of our builds. Put on one zero, their energies agreed within 0.13 meV per atom in nine of ten, but about one magnetic run in fifty ended in another state."}, "notes": ["A learned potential took the relaxation's first steps, and DFT finished it. No distortion of lower symmetry was looked for, except any that an order of spins or orbitals brings, so the crystal may be unstable against one.", "The hull is built from a list of measured and predicted phases of these elements, in the same method. Most of those were relaxed by a learned potential and then loosely by DFT, which in a few left the potential's cell as it was.", "In our tests the cohesive energies of 22 transition metals missed by 0.4 eV per atom on average, and a compound carries its elements' errors in proportion.", "The states at the Fermi level are averaged over about 0.1 eV.", "A label such as Cr1 counts that element's sites, in the structure's order.", "The formation energy is relative to antiferromagnetic bcc Cr, antiferromagnetic δ-Mn (lower in r²SCAN than its usual form) and fcc Al.", "Our list of phases has no other structure of this formula, so none was compared.", "r²SCAN puts the magnetic metals Cr, Fe and Co too low in energy beside many of their compounds, so one that has been made can seem unstable, most of all where that element is among its competing phases. In our tests, the formation energies of CoSb, Co₂P, Zr₂Co, HfCo₂, FeGe, FeSi and Cr₃Si lay about 0.1 to 0.2 eV per atom above measured ones, but those of Pt's alloys with Cr or Fe (CrPt₃, FePt, FePt₃ and Fe₃Pt) lay about as far below.", "r²SCAN can give a metal moments that are too large, or that the real one lacks, and can choose the wrong order.", "r²SCAN's large moments on Cr made several metals' volumes over 5% too large in our tests."], "structure": {"cell": {"a": 3.036, "c": 5.8}, "sites": [["Cr", "1a", 0, 0, 0], ["Cr", "1b", 0.5, 0.5, 0.2381], ["Mn", "1a", 0, 0, 0.4871], ["Al", "1b", 0.5, 0.5, 0.7419]], "relaxed_in": "r²SCAN", "before_relaxation": {"source": "a calculated one from the Alexandria database", "space_group": "P4mm", "cell": {"a": 2.91, "c": 5.819}, "sites": [["Cr", "1a", 0, 0, 0], ["Cr", "1b", 0.5, 0.5, 0.2296], ["Mn", "1a", 0, 0, 0.4681], ["Al", "1b", 0.5, 0.5, 0.7262]]}}, "values": {"formation_energy_eV_per_atom": -0.09, "energy_above_hull_meV_per_atom": 72, "cohesive_energy_eV_per_atom": 3.54, "band_gap_eV": 0.0, "states_at_fermi_level_per_eV_per_atom": 0.58, "unenhanced_sommerfeld_coefficient_mJ_per_K2_per_mol_of_atoms": 1.38, "density_g_per_cm3": 5.78, "volume_Å3_per_atom": 13.36, "magnetic_order": "ferrimagnetic", "kind_of_order_is_decided_in_this_method": true, "net_moment_μB_per_formula_unit": 3.01, "dimensions_of_bonding": 3, "is_polar": true, "nearest_neighbours_Å": {"Cr–Cr": 2.55, "Cr–Mn": 2.59, "Mn–Al": 2.61}, "neighbours": {"Cr1": "8 Cr (4 at 2.55 and 4 at 3.04 Å), 4 Al at 2.62 Å and 2 Mn at 2.83 and 2.97 Å", "Cr2": "8 Cr (4 at 2.55 and 4 at 3.04 Å), 4 Mn at 2.59 Å and 2 Al at 2.88 and 2.92 Å", "Mn": "6 Cr (4 at 2.59, 1 at 2.83 and 1 at 2.97 Å), 4 Al at 2.61 Å and 4 Mn at 3.04 Å", "Al": "4 Mn at 2.61 Å, 6 Cr (4 at 2.62, 1 at 2.88 and 1 at 2.92 Å) and 4 Al at 3.04 Å"}, "lowest_mixture_of_other_formulas": [{"formula": "MnAl", "space_group": "P4/mmm", "share_of_atoms": 0.5, "formation_energy_eV_per_atom": -0.324, "structure_is_from": "the Materials Project"}, {"formula": "Cr", "share_of_atoms": 0.5}], "energy_above_that_mixture_meV_per_atom": 72}, "run_times": {"relaxation_and_ground_state": ["The learned potential PET-OMat, first guess at the structure, which DFT may not use (4 atoms): 9 s on 4 vCPUs (AMD EPYC).", "r²SCAN single point (4 atoms, 192 k-points, spin-polarised): 23 s on 4 vCPUs (Intel Xeon).", "r²SCAN relaxation (4 atoms, 810 k-points, spin-polarised, 7 steps): 32 s on 4 vCPUs (Intel Xeon).", "r²SCAN relaxation, 3 runs (spin-polarised): from 22 s (8 atoms, 336 k-points, 5 steps) to 51 s (8 atoms, 336 k-points, 17 steps) on 16 vCPUs (Intel Xeon), summing to 99 s.", "r²SCAN single point, 16 runs (spin-polarised, light settings): from 11 s (4 atoms, 576 k-points) to 29 s (8 atoms, 288 k-points) on 4 vCPUs (Intel Xeon), summing to 5.0 min.", "r²SCAN single point (8 atoms, 864 k-points, spin-polarised): 27 s on 16 vCPUs (Intel Xeon).", "r²SCAN single point with band energies (4 atoms, 3,872 k-points, bands at 342 k-points, spin-polarised): 7 s on 16 vCPUs (AMD EPYC).", "Together these used 60 vCPU-minutes."]}}